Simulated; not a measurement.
{"formula": "MoPt9Al2", "space_group": "P4/mmm", "property": "magnetocrystalline anisotropy and orbital moments", "method": {"name": "r²SCAN with spin–orbit coupling, in the projected form, by second variation, summed by tetrahedra", "program": "dft", "known_error": "On 20 ferromagnetic metals in our tests, given their measured structures and orders, it had the measured easy direction for 16 and the anisotropy constant within a factor of two for 10, but another order can reverse its sign. r²SCAN has no unique form for spins that can tilt. On 60 random magnets with small cells, in the DFT code but with smearing, older PAW data and coarser k-meshes, the spin–orbit part in its multicollinear form, which we trust less, differed from the projected form's by a median of 21%, and had the other sign for 6. In the projected form, second variation came within 10% of self-consistent runs for 56 of the 58 of those that had both."}, "notes": ["In the calculated order, spins are parallel out to 11.06 Å, and opposed in 1/3 of the Mo–Mo pairs at 11.73 Å and in half at 12.36 Å. The real crystal's pattern can be another.", "With so heavy an element, second variation can be a third off a self-consistent result.", "The anisotropy is for 0 K, and includes the dipolar energy. We haven't tested the orbital moments against measurements.", "An element's sites are numbered as they come in the structure.", "The remaining notes are on the crystal's structure and ground state.", "r²SCAN can give a metal moments that are too large, or that the real one lacks, and can choose the wrong order."], "caution": "The crystal's structure or ground state is in some doubt; see the notes after the results.", "structure": {"cell": {"a": 3.911, "c": 11.723}, "sites": [["Mo", "1a", 0, 0, 0], ["Pt", "1c", 0.5, 0.5, 0], ["Pt", "2e", 0, 0.5, 0.5], ["Pt", "2h", 0.5, 0.5, 0.3333], ["Pt", "4i", 0, 0.5, 0.1659], ["Al", "2g", 0, 0, 0.3408]], "relaxed_in": "r²SCAN", "starting_structure": "a calculated one from the Alexandria database"}, "values": {"anisotropy_constant_MJ_per_m3": 0.35, "anisotropy_energy_meV_per_magnetic_atom": 0.39, "easy_axis": "c", "direction_is_clear_of_the_k_point_error": true, "orbital_moments_μB": {"spins along c": {"Mo": 0.032, "Pt1": -0.014, "Pt4": -0.016}, "spins along a": {"Mo": 0.019, "Pt1": -0.018, "Pt4": -0.003}}}, "ground_state": {"method": "r²SCAN", "program": "dft", "energy_above_hull_meV_per_atom": 26, "magnetic_order": "antiferromagnetic", "kind_of_order_is_decided_in_this_method": false}, "notes_on_the_results": {"notes": ["Spin–orbit coupling is added to the collinear state by second variation. In r²SCAN the spin moments within atomic spheres are Mo ±0.71 μB.", "The easy axis is c. Spins at right angles to it, along a, cost 0.395 meV per magnetic atom more, so K = 0.353 MJ/m³, to within about 0.033 from the k-points and how they are summed.", "In meV per magnetic atom, the energy along a less that along c is made of +0.44 from spin–orbit coupling in second variation with smearing, −0.04 from removing the smearing and +0.00 from the dipolar fields between the atoms (without a sample's shape). Half the change in each element's spin–orbit energy is Mo +0.05, Pt +0.19, Al +0.00. That splits what two elements cause together equally between them, and would add up to the first part if second order were exact. Here the shares add up to +0.25, which is far from it, so they are at best a rough guide to which element causes the anisotropy.", "Orbital moments are means over a site's atoms, projected on orthogonalised (Löwdin) atomic orbitals, in second variation, and positive where parallel to the atom's spin.", "The dipolar part is summed over the spin density of the run without spin–orbit coupling. It leaves out each atom's field on itself, taking an atom to be all the points that lie nearest to it.", "In its projected form, r²SCAN sees the spin density only along the direction that is being tested, so a tilt of the spins away from that direction has no exchange field.", "By the DFT code's own check, second variation's spin–orbit part may be off even in sign, through terms of higher order in the coupling or too coarse a k-mesh.", "The finest k-mesh has 784 points. The directions' energies are summed on it by tetrahedra, which have no smearing but converge more slowly with the k-mesh. The density, the spin and orbital moments and the elements' shares have a Gaussian smearing of 0.1 eV. The PAW data and the cutoff, of 627 eV, are the defaults of the DFT code.", "The remaining notes are on the crystal's structure and ground state.", "The magnetic order is undecided, since the lowest states are too close to rank with confidence."]}, "run_times": {"this_property": ["r²SCAN single point (24 atoms, 98 k-points, spin-polarised): 87 s on 8 vCPUs (Intel Xeon).", "NumPy and SciPy, dipolar sum over the spin density: 46 s on 8 vCPUs (Intel Xeon).", "r²SCAN single point with force-theorem magnetic anisotropy, continued from the converged state, 2 runs (24 atoms, 98 k-points, spin-polarised): 6.0 min and 14 min (784-point k-mesh for the non-self-consistent bands) on 8 vCPUs (Intel Xeon).", "Together these used 2.9 vCPU-hours."]}}